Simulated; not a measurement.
{"formula": "KYNb6F18", "space_group": "R3", "property": "refractive index and optical absorption", "method": {"name": "r²SCAN by independent particles, moved to HSE06's gap, without excitons, local fields, phonons or spin–orbit coupling", "program": "dft", "known_error": "In our tests on 54 crystals with direct gaps over 1.2 eV, it missed the refractive index measured below the gap by 3% on average, while Abbe numbers were about a quarter too high, and absorption near the edge was often only half the measured."}, "notes": ["The onsets share the error of HSE06's gap. We have no test on such crystals, and in our tests on other compounds of early transition metals HSE06 was usually wider than the measured gap, mostly an edge of absorption, by 0.4 to 1.0 eV.", "Coordinates of k are in the reciprocal axes of the conventional cell.", "The remaining notes are on the crystal's structure and ground state.", "The gap of a halide in r²SCAN is typically 25 to 35% too narrow, by our tests."], "structure": {"cell": {"a": 7.936, "c": 22.225}, "sites": [["K", "3a", 0, 0, -0.0089], ["Y", "3a", 0, 0, 0.2683], ["Nb", "9b", 0.0481, 0.2198, 0.8178], ["Nb", "9b", 0.1634, 0.7164, 0.3837], ["F", "9b", 0.0131, 0.2241, 0.2096], ["F", "9b", 0.0406, 0.2507, 0.4323], ["F", "9b", 0.0566, 0.2508, 0.6621], ["F", "9b", 0.1216, 0.6927, 0.992], ["F", "9b", 0.1444, 0.7231, 0.7635], ["F", "9b", 0.161, 0.7156, 0.5456]], "relaxed_in": "r²SCAN", "starting_structure": "a guess, made by putting other elements into another crystal's structure, and relaxing or resizing it with learned potentials"}, "values": {"refractive_index_at_long_wavelengths": 2.18, "electronic_permittivity": 4.76, "refractive_index_at_589_nm": 3.34, "refractive_index_at_589_nm_by_polarisation": {"across c": 3.23, "along c": 3.57}, "birefringence_at_long_wavelengths": 0.001, "birefringence_at_589_nm": 0.337, "abbe_number": null, "onset_of_direct_absorption_at_1_per_μm_eV": 2.23, "onset_above_band_gap_eV": 0.0, "onset_of_direct_absorption_at_10_per_μm_eV": 2.23, "direct_absorption_at_589_nm_per_μm": 0, "efficiency_of_an_ideal_solar_cell_0.5_μm_thick_by_direct_absorption_percent": 9.2}, "ground_state": {"method": "r²SCAN", "program": "dft", "energy_above_hull_meV_per_atom": 1, "magnetic_order": "none"}, "notes_on_the_results": {"notes": ["Every transition is moved up by 0.57 eV, which makes the least direct gap 2.23 eV, as in HSE06. That is also its band gap.", "The transition across r²SCAN's least direct gap, at the zone-boundary point k = (0, 0.5, 1), is weak: its Kane energy 2|p|²/m is 0.28 eV, as a mean over polarisations (0.01 across c and 0.82 along c). The first transition at that point whose mean Kane energy is 1 eV or more lies 1.90 eV higher. But absorption is strong just above that gap, so the transition across the least direct gap doesn't describe the edge.", "Up to 9 eV, the mean ε₂, smoothed by 0.1 eV, has 6 peaks, of which the lowest in energy and the most prominent are 1.5 at 3.5 eV, 18 at 4.1 eV, 11 at 5.6 eV and 3.5 at 6.9 eV.", "The mean index doesn't rise from 656 nm to 486, where it is 2.68 and 1.00, so it has no Abbe number.", "Sunlight (AM1.5G) offers 10.2 mA/cm² above the band gap of 2.23 eV, of which a film 500 nm thick on a mirror, with no reflection at its front, absorbs 5.2. With only the radiative loss of a perfect absorber with that gap, a film's efficiency would be 9.2%."]}, "run_times": {"this_property": ["HSE06 single point with band energies (26 atoms, 25 k-points, bands at 4 k-points): 99 s on 16 vCPUs (Intel Xeon).", "r²SCAN single point with independent-particle optics (26 atoms, 50 k-points, 231 bands, k·p interpolation between the k-points): 2.9 min on 4 vCPUs (Intel Xeon).", "r²SCAN single point with independent-particle optics (26 atoms, 50 k-points, 1 k-point for the optics, 74 empty bands): 76 s on 4 vCPUs (Intel Xeon).", "Together these used 43 vCPU-minutes."]}}